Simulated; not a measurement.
{"formula": "Cu3PO4", "space_group": "P-43m", "property": "plasma frequency and Fermi velocity", "method": {"name": "r²SCAN", "program": "The DFT code and BoltzTraP2 26.3.1", "known_error": "In our tests on 28 metals, its plasma frequencies missed the measured ones by 13% in the median and were mostly too high, most of all in the magnets Fe and FeSn, at 1.7 and 2.6 times the measured."}, "notes": ["BoltzTraP2 interpolated the bands from 110 irreducible k-points. The sums over the Fermi surface are at 300 K, without spin–orbit coupling. The plasma frequency is Drude's, unscreened. All electrons are taken to have one mean free path λ, which isn't calculated. Correlations that make electrons heavier are left out.", "The remaining notes are on the crystal's structure and ground state.", "r²SCAN binds monovalent Cu in oxides too weakly against divalent Cu and the metal, by about 0.1 eV for each Cu atom in our test against measurement. So it makes Cu₂O unstable against CuO and Cu, though the real one is stable.", "r²SCAN puts Cu's and Ag's filled d levels too high, so such a compound's gap is typically 0.8 to 1.5 eV too narrow, and can close."], "caution": "Some of these results are doubtful; see the notes after them.", "structure": {"cell": {"a": 4.471}, "sites": [["Cu", "3c", 0, 0.5, 0.5], ["P", "1a", 0, 0, 0], ["O", "4e", 0.1997, 0.1997, 0.1997]], "relaxed_in": "r²SCAN", "starting_structure": "a calculated one from the Open Quantum Materials Database"}, "values": {"plasma_frequency_eV": 1.04, "rms_fermi_velocity_1e5_m_per_s": 1.96, "resistivity_times_mean_free_path_1e-16_ohm_m2": 124}, "ground_state": {"method": "r²SCAN", "program": "dft", "energy_above_hull_meV_per_atom": 172, "magnetic_order": "none"}, "notes_on_the_results": {"notes": ["In this method it has few carriers, whose number rests on a slight overlap of the bands, so these figures are only rough."]}, "run_times": {"this_property": ["r²SCAN single point with band energies, 2 runs (8 atoms, 500 k-points): 9 s (bands at 44 k-points) and 14 s (bands at 110 k-points) on 4 vCPUs (AMD EPYC).", "r²SCAN single point with band energies (8 atoms, 500 k-points, bands at 320 k-points): 7 s on 16 vCPUs (AMD EPYC).", "BoltzTraP2, band interpolation and Boltzmann transport, 2 runs (8 atoms, 3 bands): 4 s (44 irreducible k-points) and 4 s (110 irreducible k-points) on 4 vCPUs (Intel Xeon).", "Together these used 3.9 vCPU-minutes."]}}